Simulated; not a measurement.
{"formula": "KI", "space_group": "Fm-3m", "property": "sound speeds, the Debye temperature, and rough estimates of the thermal conductivity", "method": {"name": "Christoffel's equation for sound, starting from the crystal as relaxed in RPBE", "program": "dft", "run_in": "RPBE", "by_quantity": ["Debye temperature, longitudinal speed of sound, transverse speed of sound: RPBE, from the elastic constants"], "in_general": "The elastic constants, from strained cells in the ground state's own method, give the speeds and the Debye temperature. Cahill's model gives the conductivity of a glass, and Slack's formula a rough one for the crystal, with no scattering calculated and the anharmonicity guessed from Poisson's ratio. In our test on 51 measured crystals, with r²SCAN's elastic constants, Slack's was typically off by a factor of 2.6, either way. The ground state's own program gives the stresses. Our own scripts fit the elastic constants to them, and apply the published formulas."}, "values": {"longitudinal_sound_speed_of_a_polycrystal_in_km/s": 2.34, "shear_sound_speed_of_a_polycrystal_in_km/s": 1.34, "Debye_mean_of_the_sound_speeds_in_km/s": 1.48, "highest_sound_speed_in_any_direction_in_km/s": 2.52, "lowest_sound_speed_in_any_direction_in_km/s": 1.2, "acoustic_impedance_of_a_polycrystal_in_MRayl": 6.3, "Debye_temperature_from_the_elastic_constants_in_K": 118, "least_lattice_thermal_conductivity_at_300_K_by_Cahill's_model_in_W/(m_K)": 0.2, "lattice_thermal_conductivity_at_300_K_by_Slack's_formula_in_W/(m_K)": 1.5}, "structure": {"cell": {"a": 7.427}, "sites": [["K", "4a", 0, 0, 0], ["I", "4b", 0.5, 0.5, 0.5]], "relaxed_in": "RPBE", "starting_structure": "a measured one from the Crystallography Open Database"}, "notes_on_the_results": {"notes": ["Sound, from the elastic constants by the DFT code's RPBE: in a polycrystal 2.34 km/s lengthwise and 1.34 in shear, from a bulk modulus of 8.3 GPa, a shear modulus of 4.8 GPa and a density of 2.69 g/cm³. Its acoustic impedance is 6.3 MRayl.", "The three waves' speeds in km/s are 2.52, 1.20 and 1.20 along a. Over all directions they range from 1.20 to 2.52.", "Debye temperature: 118 K, from a mean speed of 1.48 km/s, which is over the single crystal's directions and weights the slowest waves most.", "Cahill's model gives 0.20 W/(m K) at 300 K for the conductivity that its lattice would have as a glass, which is roughly the least that it could have.", "Slack's formula gives 1.5 W/(m K) at 300 K, for 2 atoms in the primitive cell and a Grüneisen parameter of 1.53, which is only guessed from Poisson's ratio, 0.26. No scattering of phonons was calculated."]}, "run_times": {"this_calculation": ["RPBE relaxation in a fixed cell for the elastic constants, 2 runs (2 atoms, 6×6×6 k-mesh, 1 step): 2 to 3 s each on 4 vCPUs (Intel Xeon)."]}}